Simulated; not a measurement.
{"formula": "SeO2", "space_group": "P4_2/mbc", "property": "point defect", "of": {"defect": "interstitial H"}, "method": {"name": "r²SCAN+rVV10 supercell at one k-point, searched from several starting structures in PBEsol, corrected for its size, and set against HSE06's band edges", "program": "VASP 6.6.1, with our DFT code for the band edges and the permittivity, and pydefect 0.10.1 for the correction", "known_error": "This sort of defect wasn't checked systematically, but donors' levels deeper than 0.1 eV were 0.4 eV from measured ones on average, and anion vacancies' 0.6 eV; formation energies were 0.5 eV off for Schottky and Frenkel pairs, nearly all in halides, and a like calculation of neutral oxygen vacancies was 0.8 eV off."}, "notes": ["Charges from +1 to −3 were calculated, in a supercell of 48 atoms whose images lie 9.7 Å apart. There, at one mean-value k-point, away from Γ, VASP relaxed 17 defect structures with PBEsol, and then, with r²SCAN+rVV10, the best at each charge that the defect held. A relaxation stops, often at its first step in the second functional, once it is predicted to gain under 4 meV more in the first or 8 meV in the second, and that gain is counted. One that runs out of steps may have up to 50 meV left. The size correction (after Kumagai and Oba) uses a static permittivity of 6.2 to 17.3 by axis.", "Only its likeliest places were calculated, so a lower one may have been missed. Only the nearest neighbours are listed, so longer bonds may be left out.", "The remaining notes are on the crystal's structure and ground state.", "The gap in r²SCAN+rVV10 is typically 20 to 30% too narrow, by our tests."], "caution": "Some of these results are doubtful; see the notes after them.", "structure": {"cell": {"a": 8.283, "c": 5.065}, "sites": [["Se", "8h", 0.1352, 0.207, 0], ["O", "8g", 0.3622, 0.8622, 0.25], ["O", "8h", 0.0586, 0.8278, 0]], "relaxed_in": "r²SCAN+rVV10", "starting_structure": "a calculated one from the Materials Project"}, "values": {"stable_charges": null, "transition_levels": null, "formation_energy_with_fermi_level_at_valence_band_top_eV": null, "formation_energy_with_fermi_level_in_mid_gap_eV": null}, "ground_state": {"method": "r²SCAN+rVV10", "program": "our DFT code", "energy_above_hull_meV_per_atom": 0, "magnetic_order": "none"}, "notes_on_the_results": {"notes": ["The band edges are HSE06's, by our DFT code, 5.1 eV apart. Aligned by the mean electrostatic potential, HSE06's valence-band top lies 0.62 eV below r²SCAN+rVV10's, and its conduction-band bottom 0.45 eV above r²SCAN+rVV10's, whose gap is 4.01 eV with the supercell's settings. Unless it is said below, a deep level stays put while those edges move, so its depth changes by that edge's shift.", "The defect's levels aren't settled, since at a charge of −3 the whole cell rearranged. Started from the same rearrangement, the perfect supercell gains nothing that matters in PBEsol, so the rearrangement is the defect's own, and reaches too far for this cell.", "The study goes on without counting those runs of the defect, so none of the numbers below is settled. That leaves no calculated state at a charge of −3, though one there may be stable. It may lie far lower, so any formation energy below may be far too high, and any charge beyond those that were calculated is a guess. Started from the distortion around one of the defect's states, the perfect supercell falls by 0.10 eV in PBEsol, and each state's energy may hold a gain of that kind. As the Fermi level rises through the gap, the defect's charge goes from +1 to −1, then −2. (+1/−1) lies 3.07 eV above the valence-band top and 2.00 eV below the conduction-band bottom. It takes more than one electron at once (negative U), and there the charge 0 lies 0.21 eV higher. (−1/−2) lies 4.61 eV above the valence-band top and 0.45 eV below the conduction-band bottom.", "At a charge of +1, it has 1 O at 1.10 Å. At a charge of −1, it has 1 O at 1.01 Å, and one O atom has moved 1.4 Å off its site. At a charge of −2, with one unpaired electron and 70% of the atoms' spin on one Se and one O, it has 1 Se at 1.48 Å, and one Se atom has moved 1.0 Å away from it.", "Formation energy, not settled: 0.86 eV with the Fermi level in mid-gap (−1.68 eV at the valence-band top and −1.06 eV at the conduction-band bottom), under the conditions of growth that favour the defect most, with a chemical potential, counted from the element at 0 K, of −1.06 eV for H, in equilibrium with elemental Se and solid H₂SeO₃ from the Materials Project. Steam and other gaseous compounds are counted only as solids at 0 K, so in a crystal that hydrogen reduces easily the true energy is higher. Where the energy is below zero, the defect would form until it had moved the Fermi level. From H₂ gas at 1000 K and 1 bar, whatever else that would form, H⁺ costs −2.03 eV with the Fermi level at the valence-band top.", "At a charge of −1 the defect can capture a hole from the valence-band top, which frees 2.86 eV. Its luminescence isn't settled, since its levels aren't, so these numbers are only for information. The atoms then move, by 6.0 amu^½ Å in mass-weighted distance, and give 0.96 eV to phonons, so the emission peaks at 1.90 eV. Of that relaxation, 0.13 eV is the correction for the cell's size, mostly for the ions' polarisation beyond it. The motion and its forces are only those within the cell. By the forces that set off that motion, the phonons' mean energy is 51 meV, and so the Huang–Rhys factor is 19. That makes the band 0.52 eV wide at half its height in the cold, and 0.60 eV at 300 K. The two states' parabolas cross 0.94 eV up, which is the classical barrier to capture without light. Any error in HSE06's gap passes into these energies. This capture is at the level (0/−1), 2.86 eV above the valence-band top and 2.21 eV below the conduction-band bottom. That isn't among the levels above, since the state at a charge of 0 misses being stable by 0.21 eV where it comes nearest. In that state, with one unpaired electron and 77% of the atoms' spin on one Se and one O, it has 1 O at 1.03 Å, and one O atom has moved 0.9 Å off its site.", "At a charge of +1, 0, −1 and −3 at least one starting structure didn't settle, or rearranged the whole cell, and is left out. In r²SCAN+rVV10 the lowest state at a charge of −1 came from the proton's own structure, and lies 0.51 eV below the best from the other starting structures. From +1 to that state the H stays bonded to O, and one Se–O bond lengthens from 1.85 to 3.25 Å.", "These further numbers aren't settled. A state at a charge of −3 isn't counted, since the whole cell rearranged. If it is counted, then by r²SCAN+rVV10's own states, at +1, 0, −1, −2 and −3, (−1/−3) lies 1.44 eV below the conduction-band bottom.", "The remaining notes are on the crystal's structure and ground state.", "The crystal's relaxation began in space group Pbam with 24 atoms in the primitive cell, and ended within 0.03 Å of the higher symmetry of space group P4_2/mbc."]}, "run_times": {"this_property": ["Our DFT code, r²SCAN single point, 2 runs (24 atoms): 7 s (24 k-points) and 12 s (128 k-points) on 4 vCPUs (AMD EPYC).", "Our DFT code, r²SCAN single point with band energies (24 atoms, 24 k-points, bands at 38 k-points): 9 s on 16 vCPUs (AMD EPYC).", "Our DFT code, r²SCAN single point with band energies, 2 runs (24 atoms): 7 s (24 k-points, bands at 10 k-points) and 8 s (54 k-points, bands at 4 k-points) on 4 vCPUs (AMD EPYC).", "Our DFT code, HSE06 single point (24 atoms, 16 k-points): 26 s on 16 vCPUs (AMD EPYC).", "Our DFT code, r²SCAN DFPT Γ-point phonons, permittivity and Born charges with their ground state (24 atoms, 24 k-points, further k-points of its own for the field's response): 56 s on 16 vCPUs (AMD EPYC).", "pydefect, finite-size charge corrections, 21 runs: 2 to 3 s each on 4 vCPUs, summing to 55 s.", "Its runs, timed or not, include those on the perfect crystal, and any on an element, but not those behind its hull of competing phases."]}}